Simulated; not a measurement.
{"formula": "CoP", "space_group": "Pnma", "property": "surface energy and work function", "of": {"face": "(0 1 1)", "termination": "P, with Co at 0.79 Å beneath it as cut"}, "method": {"name": "r²SCAN on a slab", "program": "dft", "known_error": "In our r²SCAN tests on four faces of Fe and Ni, work functions were 0.25 to 1.0 eV too low, and Fe's mean surface energy matched measurement; other magnets' are untested."}, "notes": ["The slab was started in the crystal's magnetic order, and no other was tried at the face.", "The surface stress is rough: in our test on one face of a metal, it went from 0.8 to 1.9 N/m with the mesh and the thickness.", "The moments are sizes, for each element's outermost atoms, however deep those lie. Each is within a sphere whose radius is about 0.4 of its atom's shortest bond, so a change in that bond at the face changes the value by that alone.", "The cut breaks 24.9 Co–P (2.24 to 2.34 Å) and 6.2 Co–Co (2.77 Å) bonds per nm², for the two new faces together.", "The slab is bare and stoichiometric. A learned potential (PET-OMat) chose its cut and starting positions, from which r²SCAN relaxed it. A reconstruction may have been missed, and no other thickness was tried."], "caution": "The crystal's structure or ground state is in some doubt; see the notes after the results.", "values": {"surface_energy_J_per_m2": 1.13, "work_function_eV": 5.23, "tensile_surface_stress_averaged_over_directions_N_per_m": 2.2, "outer_atoms_move_out_from_slab_middle_A": {"P": -0.07}, "moment_within_spheres_of_topmost_atoms_μB": {"Co": 0.02}, "their_moment_within_spheres_in_the_crystal_μB": {"Co": 0.31}}, "structure": {"cell": {"a": 5.004, "b": 3.259, "c": 5.546}, "sites": [["Co", "4c", -0.0015, 0.25, 0.2014], ["P", "4c", 0.1923, 0.25, 0.581]], "relaxed_in": "r²SCAN", "starting_structure": "a measured one from the Crystallography Open Database", "slab": {"atoms": 32, "thickness_A": 11.2, "surface_cell": {"a": 5.0, "b": 6.43, "gamma": 90.0}}}, "ground_state": {"method": "r²SCAN", "program": "dft", "energy_above_hull_meV_per_atom": 0, "magnetic_order": "ferromagnetic"}, "notes_on_the_results": {"notes": ["The remaining notes are on the crystal's structure and ground state.", "Learned potentials relaxed some other structures of this formula and put them higher, and DFT didn't calculate them, so one may still be lower.", "DFT often gives a metal weak moments that the real one lacks, so this one's may not be real."]}, "run_times": {"this_property": ["The learned potential PET-OMat, first guess at the structure, which DFT may not use (8 atoms): 12 s on 4 vCPUs (Intel Xeon).", "The learned potential PET-OMat, screening and relaxations of candidate slabs, 3 runs (at most 96 atoms): from 49 s (1 face) to 3.2 min (13 faces) on 16 vCPUs (AMD EPYC), summing to 5.2 min.", "r²SCAN relaxation in a fixed cell, 5 runs (spin-polarised, cell with vacuum): from 25 s (24 atoms, 60 k-points, 5 steps) to 5.5 min (32 atoms, 48 k-points, 7 steps) on 16 vCPUs, summing to 11 min.", "r²SCAN single point, 6 runs: from 17 s (16 atoms, 1,188 k-points, spin-polarised) to 51 s (8 atoms, 2,376 k-points, spin-polarised) on 16 vCPUs, summing to 3.4 min.", "r²SCAN single point (16 atoms, 1,188 k-points): 47 s on 4 vCPUs (Intel Xeon 6975P-C).", "Together these used 5.2 vCPU-hours.", "These runs were for 3 cuts of its faces together."]}}